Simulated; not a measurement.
{"series": "dissociative adsorption, as the reaction changes (crystal: Si; face: (001)-2×1; cover of the other sites: H; a guest atom: with one Sn atom just under the site; at the two atoms of one dimer (bare Si and bare Si))", "what_changes": "the reaction", "about": "These values are gathered from the members' own records, and the series may have further members that aren't given here. A pair of members is compared in the methods that have both. The methods disagree on it if two put it in opposite orders, each by more than any stated margin, and it's otherwise too close to tell if one is within that margin. Signs are counted likewise. A percentage is null where the mean size is within the margin. Agreement between methods doesn't show that they're right.", "quantities": [{"quantity": "the barrier from the lowest earlier minimum on the surface to the saddle, in eV", "methods_and_checks": ["Plane-wave PAW DFT on slabs in the DFT code, with no zero-point terms. A learned potential proposed the structures, r²SCAN+rVV10 converged them, and any other method is a single point on those. This sort of step missed our check against measurements. Against 3 measured activation energies of hydrides' and HCl's sticking on Si(001) and Ge(001), with zero-point terms added and the lowest of our mechanisms for each, r²SCAN+rVV10 was off by 0.33 eV on average (98% of their mean size), and too low in each. On the same structures the error was 0.26 eV (77%) in HSE06-D3(BJ), 0.21 eV (62%) in rev-vdW-DF2, 0.19 eV (57%) in RPBE. An apparent activation energy of sticking is only a rough measure of the saddle's energy from the gas. RPBE has no dispersion term, so can put a state that dispersion binds, as it does a large adsorbed molecule, far too high. The methods' agreement is therefore also counted without it."], "members": [{"member": "B₂H₆(g) → BH₃* + BH₃(g)", "note": "Only a part of the step has a saddle."}, {"member": "Ge₂H₆(g) → GeH₃* + GeH₃*", "note": "No path was found."}, {"member": "SiHCl₃(g) → SiHCl₂* + Cl*", "r²SCAN+rVV10": 0.19, "HSE06-D3(BJ)": 0.15, "rev-vdW-DF2": 0.2, "RPBE": 0.27}, {"member": "SiH₂Cl₂(g) → SiH₂Cl* + Cl*", "r²SCAN+rVV10": 0.06, "HSE06-D3(BJ)": 0.02, "rev-vdW-DF2": 0.1, "RPBE": 0.1}, {"member": "Si₂H₆(g) → SiH₃* + SiH₃*", "r²SCAN+rVV10": 0.58, "HSE06-D3(BJ)": 0.64, "rev-vdW-DF2": 0.59, "RPBE": 0.55}], "agreement": {"margin": 0.03, "all methods but RPBE": {"on_each_member's_sign": {"agree": 2, "disagree": 0, "too_close_to_tell": 1}, "on_each_pair's_order": {"agree": 3, "disagree": 0}}, "all methods": {"on_each_member's_sign": {"agree": 2, "disagree": 0, "too_close_to_tell": 1}, "on_each_pair's_order": {"agree": 3, "disagree": 0}}, "HSE06-D3(BJ) against r²SCAN+rVV10": {"on_each_member's_sign": {"agree": 2, "disagree": 0, "too_close_to_tell": 1}, "on_each_pair's_order": {"agree": 3, "disagree": 0}, "mean_difference": -0.00667, "mean_absolute_difference_as_percent_of_the_mean_size": 16.9, "mean_absolute_difference_in_changes_between_members_as_percent_of_their_mean_size": 19.2}, "rev-vdW-DF2 against r²SCAN+rVV10": {"on_each_member's_sign": {"agree": 3, "disagree": 0}, "on_each_pair's_order": {"agree": 3, "disagree": 0}, "mean_difference": 0.02, "mean_absolute_difference_as_percent_of_the_mean_size": 7.2, "mean_absolute_difference_in_changes_between_members_as_percent_of_their_mean_size": 5.8}, "RPBE against r²SCAN+rVV10": {"on_each_member's_sign": {"agree": 3, "disagree": 0}, "on_each_pair's_order": {"agree": 3, "disagree": 0}, "mean_difference": 0.03, "mean_absolute_difference_as_percent_of_the_mean_size": 18.1, "mean_absolute_difference_in_changes_between_members_as_percent_of_their_mean_size": 21.2}}}, {"quantity": "the largest rise on the whole way from the reactants to the products, any desorption included, in eV", "methods_and_checks": ["Plane-wave PAW DFT on slabs in the DFT code, with no zero-point terms. A learned potential proposed the structures, r²SCAN+rVV10 converged them, and any other method is a single point on those. This sort of step missed our check against measurements. Against 3 measured activation energies of hydrides' and HCl's sticking on Si(001) and Ge(001), with zero-point terms added and the lowest of our mechanisms for each, r²SCAN+rVV10 was off by 0.33 eV on average (98% of their mean size), and too low in each. On the same structures the error was 0.26 eV (77%) in HSE06-D3(BJ), 0.21 eV (62%) in rev-vdW-DF2, 0.19 eV (57%) in RPBE. An apparent activation energy of sticking is only a rough measure of the saddle's energy from the gas. RPBE has no dispersion term, so can put a state that dispersion binds, as it does a large adsorbed molecule, far too high. The methods' agreement is therefore also counted without it."], "members": [{"member": "B₂H₆(g) → BH₃* + BH₃(g)", "note": "Its own record says why its value may be off, so it's left out here."}, {"member": "Ge₂H₆(g) → GeH₃* + GeH₃*", "note": "No path was found."}, {"member": "SiHCl₃(g) → SiHCl₂* + Cl*", "r²SCAN+rVV10": 0.19, "HSE06-D3(BJ)": 0.15, "rev-vdW-DF2": 0.2, "RPBE": 0.44}, {"member": "SiH₂Cl₂(g) → SiH₂Cl* + Cl*", "r²SCAN+rVV10": 0.06, "HSE06-D3(BJ)": 0.02, "rev-vdW-DF2": 0.1, "RPBE": 0.21}, {"member": "Si₂H₆(g) → SiH₃* + SiH₃*", "r²SCAN+rVV10": 0.58, "HSE06-D3(BJ)": 0.64, "rev-vdW-DF2": 0.59, "RPBE": 0.68}], "agreement": {"margin": 0.03, "all methods but RPBE": {"on_each_member's_sign": {"agree": 2, "disagree": 0, "too_close_to_tell": 1}, "on_each_pair's_order": {"agree": 3, "disagree": 0}}, "all methods": {"on_each_member's_sign": {"agree": 2, "disagree": 0, "too_close_to_tell": 1}, "on_each_pair's_order": {"agree": 3, "disagree": 0}}, "HSE06-D3(BJ) against r²SCAN+rVV10": {"on_each_member's_sign": {"agree": 2, "disagree": 0, "too_close_to_tell": 1}, "on_each_pair's_order": {"agree": 3, "disagree": 0}, "mean_difference": -0.00667, "mean_absolute_difference_as_percent_of_the_mean_size": 16.9, "mean_absolute_difference_in_changes_between_members_as_percent_of_their_mean_size": 19.2}, "rev-vdW-DF2 against r²SCAN+rVV10": {"on_each_member's_sign": {"agree": 3, "disagree": 0}, "on_each_pair's_order": {"agree": 3, "disagree": 0}, "mean_difference": 0.02, "mean_absolute_difference_as_percent_of_the_mean_size": 7.2, "mean_absolute_difference_in_changes_between_members_as_percent_of_their_mean_size": 5.8}, "RPBE against r²SCAN+rVV10": {"on_each_member's_sign": {"agree": 3, "disagree": 0}, "on_each_pair's_order": {"agree": 3, "disagree": 0}, "mean_difference": 0.167, "mean_absolute_difference_as_percent_of_the_mean_size": 60.2, "mean_absolute_difference_in_changes_between_members_as_percent_of_their_mean_size": 28.8}}}, {"quantity": "the saddle's energy from the gas, in eV", "methods_and_checks": ["Plane-wave PAW DFT on slabs in the DFT code, with no zero-point terms. A learned potential proposed the structures, r²SCAN+rVV10 converged them, and any other method is a single point on those. This sort of step missed our check against measurements. Against 3 measured activation energies of hydrides' and HCl's sticking on Si(001) and Ge(001), with zero-point terms added and the lowest of our mechanisms for each, r²SCAN+rVV10 was off by 0.33 eV on average (98% of their mean size), and too low in each. On the same structures the error was 0.26 eV (77%) in HSE06-D3(BJ), 0.21 eV (62%) in rev-vdW-DF2, 0.19 eV (57%) in RPBE. An apparent activation energy of sticking is only a rough measure of the saddle's energy from the gas. RPBE has no dispersion term, so can put a state that dispersion binds, as it does a large adsorbed molecule, far too high. The methods' agreement is therefore also counted without it."], "members": [{"member": "B₂H₆(g) → BH₃* + BH₃(g)", "note": "Only a part of the step has a saddle."}, {"member": "Ge₂H₆(g) → GeH₃* + GeH₃*", "note": "No path was found."}, {"member": "SiHCl₃(g) → SiHCl₂* + Cl*", "r²SCAN+rVV10": -0.2, "HSE06-D3(BJ)": -0.4, "rev-vdW-DF2": -0.19, "RPBE": 0.44}, {"member": "SiH₂Cl₂(g) → SiH₂Cl* + Cl*", "r²SCAN+rVV10": -0.34, "HSE06-D3(BJ)": -0.52, "rev-vdW-DF2": -0.3, "RPBE": 0.21}, {"member": "Si₂H₆(g) → SiH₃* + SiH₃*", "r²SCAN+rVV10": 0.1, "HSE06-D3(BJ)": -0.04, "rev-vdW-DF2": 0.14, "RPBE": 0.68}], "agreement": {"margin": 0.03, "all methods but RPBE": {"on_each_member's_sign": {"agree": 2, "disagree": 1}, "on_each_pair's_order": {"agree": 3, "disagree": 0}}, "all methods": {"on_each_member's_sign": {"agree": 0, "disagree": 3}, "on_each_pair's_order": {"agree": 3, "disagree": 0}}, "HSE06-D3(BJ) against r²SCAN+rVV10": {"on_each_member's_sign": {"agree": 2, "disagree": 1}, "on_each_pair's_order": {"agree": 3, "disagree": 0}, "mean_difference": -0.173, "mean_absolute_difference_as_percent_of_the_mean_size": 81.2, "mean_absolute_difference_in_changes_between_members_as_percent_of_their_mean_size": 13.6}, "rev-vdW-DF2 against r²SCAN+rVV10": {"on_each_member's_sign": {"agree": 3, "disagree": 0}, "on_each_pair's_order": {"agree": 3, "disagree": 0}, "mean_difference": 0.03, "mean_absolute_difference_as_percent_of_the_mean_size": 14.1, "mean_absolute_difference_in_changes_between_members_as_percent_of_their_mean_size": 6.8}, "RPBE against r²SCAN+rVV10": {"on_each_member's_sign": {"agree": 1, "disagree": 2}, "on_each_pair's_order": {"agree": 3, "disagree": 0}, "mean_difference": 0.59, "mean_absolute_difference_as_percent_of_the_mean_size": 276.6, "mean_absolute_difference_in_changes_between_members_as_percent_of_their_mean_size": 20.5}}}, {"quantity": "the adsorption energy, in eV", "methods_and_checks": ["Plane-wave PAW DFT on slabs in the DFT code, with no zero-point terms. A learned potential proposed the structures, r²SCAN+rVV10 converged them, and any other method is a single point on those. This sort of step missed our check against measurements. Against 3 measured activation energies of hydrides' and HCl's sticking on Si(001) and Ge(001), with zero-point terms added and the lowest of our mechanisms for each, r²SCAN+rVV10 was off by 0.33 eV on average (98% of their mean size), and too low in each. On the same structures the error was 0.26 eV (77%) in HSE06-D3(BJ), 0.21 eV (62%) in rev-vdW-DF2, 0.19 eV (57%) in RPBE. An apparent activation energy of sticking is only a rough measure of the saddle's energy from the gas. RPBE has no dispersion term, so can put a state that dispersion binds, as it does a large adsorbed molecule, far too high. The methods' agreement is therefore also counted without it."], "members": [{"member": "B₂H₆(g) → BH₃* + BH₃(g)", "note": "Its own record lists a doubt. Its largest rise ends at a product far above its lowest.", "r²SCAN+rVV10": -0.27, "HSE06-D3(BJ)": -0.37, "rev-vdW-DF2": -0.28, "RPBE": 0.24}, {"member": "Ge₂H₆(g) → GeH₃* + GeH₃*", "r²SCAN+rVV10": -0.53, "HSE06-D3(BJ)": -0.73, "rev-vdW-DF2": -0.52, "RPBE": 0.2}, {"member": "SiHCl₃(g) → SiHCl₂* + Cl*", "r²SCAN+rVV10": -0.38, "HSE06-D3(BJ)": -0.55, "rev-vdW-DF2": -0.39, "RPBE": 0.16}, {"member": "SiH₂Cl₂(g) → SiH₂Cl* + Cl*", "r²SCAN+rVV10": -0.39, "HSE06-D3(BJ)": -0.55, "rev-vdW-DF2": -0.4, "RPBE": 0.12}, {"member": "Si₂H₆(g) → SiH₃* + SiH₃*", "r²SCAN+rVV10": -0.48, "HSE06-D3(BJ)": -0.68, "rev-vdW-DF2": -0.45, "RPBE": 0.13}], "agreement": {"margin": 0.03, "all methods but RPBE": {"on_each_member's_sign": {"agree": 5, "disagree": 0}, "on_each_pair's_order": {"agree": 9, "disagree": 0, "too_close_to_tell": 1}}, "all methods": {"on_each_member's_sign": {"agree": 0, "disagree": 5}, "on_each_pair's_order": {"agree": 4, "disagree": 3, "too_close_to_tell": 3}}, "HSE06-D3(BJ) against r²SCAN+rVV10": {"on_each_member's_sign": {"agree": 5, "disagree": 0}, "on_each_pair's_order": {"agree": 9, "disagree": 0, "too_close_to_tell": 1}, "mean_difference": -0.166, "mean_absolute_difference_as_percent_of_the_mean_size": 40.5, "mean_absolute_difference_in_changes_between_members_as_percent_of_their_mean_size": 38.7}, "rev-vdW-DF2 against r²SCAN+rVV10": {"on_each_member's_sign": {"agree": 5, "disagree": 0}, "on_each_pair's_order": {"agree": 9, "disagree": 0, "too_close_to_tell": 1}, "mean_difference": 0.002, "mean_absolute_difference_as_percent_of_the_mean_size": 3.4, "mean_absolute_difference_in_changes_between_members_as_percent_of_their_mean_size": 16.1}, "RPBE against r²SCAN+rVV10": {"on_each_member's_sign": {"agree": 0, "disagree": 5}, "on_each_pair's_order": {"agree": 4, "disagree": 3, "too_close_to_tell": 3}, "mean_difference": 0.58, "mean_absolute_difference_as_percent_of_the_mean_size": 141.5, "mean_absolute_difference_in_changes_between_members_as_percent_of_their_mean_size": 87.1}}}, {"quantity": "the reaction energy, in eV", "methods_and_checks": ["Plane-wave PAW DFT on slabs in the DFT code, with no zero-point terms. A learned potential proposed the structures, r²SCAN+rVV10 converged them, and any other method is a single point on those. This sort of step missed our check against measurements. Against 3 measured activation energies of hydrides' and HCl's sticking on Si(001) and Ge(001), with zero-point terms added and the lowest of our mechanisms for each, r²SCAN+rVV10 was off by 0.33 eV on average (98% of their mean size), and too low in each. On the same structures the error was 0.26 eV (77%) in HSE06-D3(BJ), 0.21 eV (62%) in rev-vdW-DF2, 0.19 eV (57%) in RPBE. An apparent activation energy of sticking is only a rough measure of the saddle's energy from the gas. RPBE has no dispersion term, so can put a state that dispersion binds, as it does a large adsorbed molecule, far too high. The methods' agreement is therefore also counted without it."], "members": [{"member": "B₂H₆(g) → BH₃* + BH₃(g)", "note": "Its own record lists a doubt. Its largest rise ends at a product far above its lowest.", "r²SCAN+rVV10": -0.07, "HSE06-D3(BJ)": -0.03, "rev-vdW-DF2": 0.06, "RPBE": 0.27}, {"member": "Ge₂H₆(g) → GeH₃* + GeH₃*", "r²SCAN+rVV10": -2.62, "HSE06-D3(BJ)": -2.82, "rev-vdW-DF2": -2.4, "RPBE": -1.79}, {"member": "SiHCl₃(g) → SiHCl₂* + Cl*", "r²SCAN+rVV10": -2.42, "HSE06-D3(BJ)": -2.62, "rev-vdW-DF2": -2.25, "RPBE": -1.57}, {"member": "SiH₂Cl₂(g) → SiH₂Cl* + Cl*", "r²SCAN+rVV10": -2.4, "HSE06-D3(BJ)": -2.59, "rev-vdW-DF2": -2.22, "RPBE": -1.58}, {"member": "Si₂H₆(g) → SiH₃* + SiH₃*", "r²SCAN+rVV10": -2.61, "HSE06-D3(BJ)": -2.8, "rev-vdW-DF2": -2.41, "RPBE": -1.8}], "agreement": {"margin": 0.03, "all methods but RPBE": {"on_each_member's_sign": {"agree": 4, "disagree": 1}, "on_each_pair's_order": {"agree": 8, "disagree": 0, "too_close_to_tell": 2}}, "all methods": {"on_each_member's_sign": {"agree": 4, "disagree": 1}, "on_each_pair's_order": {"agree": 8, "disagree": 0, "too_close_to_tell": 2}}, "HSE06-D3(BJ) against r²SCAN+rVV10": {"on_each_member's_sign": {"agree": 4, "disagree": 0, "too_close_to_tell": 1}, "on_each_pair's_order": {"agree": 8, "disagree": 0, "too_close_to_tell": 2}, "mean_difference": -0.148, "mean_absolute_difference_as_percent_of_the_mean_size": 8.1, "mean_absolute_difference_in_changes_between_members_as_percent_of_their_mean_size": 9.2}, "rev-vdW-DF2 against r²SCAN+rVV10": {"on_each_member's_sign": {"agree": 4, "disagree": 1}, "on_each_pair's_order": {"agree": 8, "disagree": 0, "too_close_to_tell": 2}, "mean_difference": 0.18, "mean_absolute_difference_as_percent_of_the_mean_size": 8.9, "mean_absolute_difference_in_changes_between_members_as_percent_of_their_mean_size": 4.0}, "RPBE against r²SCAN+rVV10": {"on_each_member's_sign": {"agree": 4, "disagree": 1}, "on_each_pair's_order": {"agree": 8, "disagree": 0, "too_close_to_tell": 2}, "mean_difference": 0.73, "mean_absolute_difference_as_percent_of_the_mean_size": 36.1, "mean_absolute_difference_in_changes_between_members_as_percent_of_their_mean_size": 19.6}}}]}